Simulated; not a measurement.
{"formula": "FeSnWO6", "space_group": "C2/c", "property": "relaxed structure and formation energy", "method": {"name": "r²SCAN+U (U = 2.5 eV on Fe and 3 eV on W)", "program": "dft", "known_error": "On oxides and halides with a U in our tests, it missed measured formation enthalpies by 0.03 eV per atom and volumes by 1% on average. Its competing phases and elements may have used any of our builds. Put on one zero, their energies agreed within 0.13 meV per atom in nine of ten, but about one magnetic run in fifty ended in another state."}, "notes": ["A learned potential took the relaxation's first steps, and DFT finished it. No distortion of lower symmetry was looked for, except any that an order of spins or orbitals brings, so the crystal may be unstable against one.", "The values with spin–orbit coupling rest on a further run, with no atom moved and the spins started along c. All the others leave it out.", "The hull is built from a list of measured and predicted phases of these elements, in the same method. Most of those were relaxed by a learned potential and then loosely by DFT, which in a few left the potential's cell as it was.", "The energies of the metals with a U, and of O₂, F₂ and Cl₂, each have a shift that is fitted to measured formation enthalpies.", "A label such as O1 counts that element's sites, in the structure's order.", "Our list of phases has no other structure of this formula, so none was compared.", "Its gap is called direct or indirect in the zone of the magnetic cell, which is twice as large as the crystal's primitive cell and folds its bands.", "The formation energy isn't corrected for spin–orbit coupling.", "In our tests on oxides, the gap in r²SCAN with a U missed measured ones by 0.5 eV on average, and was about as often too wide as too narrow.", "r²SCAN+U can choose the wrong magnetic order, or give one to a crystal that really has none.", "With a U, an order of the d orbitals can distort a crystal far more than it really does."], "caution": "Some of these results are doubtful; see the notes after them.", "values": {"formation_energy_eV_per_atom": -1.918, "energy_above_hull_meV_per_atom": 100, "band_gap_eV": 1.5, "gap_is_direct": false, "least_direct_gap_eV": 1.53, "density_g_per_cm3": 7.44, "volume_Å3_per_atom": 11.27, "magnetic_order": "antiferromagnetic", "kind_of_order_is_decided_in_this_method": true, "net_moment_μB_per_formula_unit": 0.0, "band_gap_with_spin_orbit_eV": 1.46, "dimensions_of_bonding": 3, "is_polar": false, "nearest_neighbours_Å": {"W–O": 1.9, "Fe–O": 2.05, "Sn–O": 2.06}, "neighbours": {"Fe": "6 O (2 at 2.05, 2 at 2.09 and 2 at 2.19 Å) [FeO₆ octahedron, angles 79 to 98°]", "Sn": "6 O (2 at 2.06, 2 at 2.07 and 2 at 2.08 Å) [SnO₆ octahedron]", "W": "6 O (2 at 1.90, 2 at 1.92 and 2 at 1.95 Å) [WO₆ octahedron, angles 85 to 97°]", "O1": "1 W at 1.95 Å, 1 Fe at 2.05 Å and 1 Sn at 2.08 Å", "O2": "1 W at 1.92 Å, 1 Sn at 2.06 Å and 1 Fe at 2.09 Å", "O3": "1 W at 1.90 Å, 1 Sn at 2.07 Å and 1 Fe at 2.19 Å"}, "shortest_distances_of_other_pairs_Å": {"Fe–W": 2.79, "Fe–Sn": 3.64, "Sn–W": 3.67}, "lowest_mixture_of_other_formulas": [{"formula": "FeWO4", "space_group": "P2/c", "share_of_atoms": 0.667, "formation_energy_eV_per_atom": -2.043, "structure_is_from": "the Materials Project"}, {"formula": "SnO2", "space_group": "P4_2/mnm", "share_of_atoms": 0.333, "formation_energy_eV_per_atom": -1.968, "structure_is_from": "the Materials Project"}], "energy_above_that_mixture_meV_per_atom": 100}, "structure": {"cell": {"a": 5.09, "b": 8.788, "c": 9.071, "beta": 91.11}, "sites": [["Fe", "4e", 0, 0.3461, 0.25], ["Sn", "4a", 0, 0, 0], ["W", "4e", 0, 0.6638, 0.25], ["O", "8f", 0.1512, 0.1718, 0.6342], ["O", "8f", 0.1669, 0.4813, 0.6249], ["O", "8f", 0.19, 0.1614, 0.1294]], "relaxed_in": "r²SCAN+U (U = 2.5 eV on Fe and 3 eV on W)", "before_relaxation": {"source": "a calculated one from the Alexandria database", "space_group": "P-31c", "cell": {"a": 5.197, "c": 9.099}, "sites": [["Fe", "2c", "1/3", "2/3", 0.25], ["Sn", "2b", 0, 0, 0], ["W", "2d", "2/3", "1/3", 0.25], ["O", "12i", 0.029, 0.3499, 0.6293]]}}, "notes_on_the_results": {"notes": ["The crystal's relaxation began in space group P-31c with 18 atoms in the primitive cell, and didn't keep that symmetry.", "Through its 6 O, Fe shares edges with 3 W, and corners with 6 Sn. Through its 6 O, Sn shares corners with 6 Fe and 6 W. Through its 6 O, W shares edges with 3 Fe, and corners with 6 Sn.", "The formation energy is relative to Fe's fitted energy, grey Sn, W's fitted energy and O₂'s fitted energy.", "Occupations of the d shells' natural orbitals, out of 1 for each spin, with U = 2.5 eV on Fe and 3 eV on W: Fe, majority 1.00 × 2, 0.99 × 2, 0.98 and minority 0.89, 0.15, 0.10, 0.04 × 2; W, majority 0.40, 0.39 × 2, 0.33 × 2 and minority 0.39 × 2, 0.33 × 2, 0.32.", "The electrons with a U may settle in several states, and this is the lowest that a search found in this cell. The orbitals with a U have less symmetry than the starting structure, and the atoms were free to follow."]}, "run_times": {"relaxation_and_ground_state": ["The learned potential PET-OMat, first guess at the structure, which DFT may not use (18 atoms): 9 s on 4 vCPUs (Intel Xeon).", "r²SCAN+U single point (18 atoms, 48 k-points, spin-polarised): 24 s on 4 vCPUs (AMD EPYC).", "r²SCAN+U search for the lowest filling of the orbitals, 3 runs (spin-polarised, light settings): from 28 s (36 atoms, 12 k-points) to 2.8 min (18 atoms, 18 k-points) on 4 vCPUs (AMD EPYC), summing to 5.4 min.", "r²SCAN+U single point, 14 runs: from 11 s (18 atoms, 48 k-points, light settings) to 26 s (18 atoms, 48 k-points, spin-polarised, light settings) on 4 vCPUs (AMD EPYC), summing to 5.1 min.", "r²SCAN+U single point, 11 runs (spin-polarised): from 10 s (18 atoms, 80 k-points, light settings) to 28 s (36 atoms, 90 k-points) on 16 vCPUs (AMD EPYC), summing to 3.0 min.", "r²SCAN+U relaxation, 3 runs (18 atoms, spin-polarised): from 23 s (48 k-points, 10 steps) to 37 s (108 k-points, 6 steps) on 16 vCPUs (AMD EPYC), summing to 90 s.", "r²SCAN+U single point with band energies, 4 runs (36 atoms, spin-polarised): from 18 s (16 k-points, bands at 14 k-points) to 42 s (90 k-points, bands at 48 k-points) on 16 vCPUs (AMD EPYC), summing to 2.3 min.", "r²SCAN+U+SOC single point with band energies (36 atoms, 16 k-points, bands at 14 k-points): 62 s on 16 vCPUs (AMD EPYC).", "Together these used 2.8 vCPU-hours."]}}